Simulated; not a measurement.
{"formula": "Ba2Pt6GaSn", "space_group": "C2/m", "property": "plasma frequency and Fermi velocity", "method": {"name": "r²SCAN", "program": "The DFT code and BoltzTraP2 26.3.1", "known_error": "In our tests on 28 metals, its plasma frequencies missed the measured ones by 13% in the median and were mostly too high, most of all in the magnets Fe and FeSn, at 1.7 and 2.6 times the measured."}, "notes": ["BoltzTraP2 interpolated the bands from 1963 irreducible k-points. The sums over the Fermi surface are at 300 K, without spin–orbit coupling. The plasma frequency is Drude's, unscreened. All electrons are taken to have one mean free path λ, which isn't calculated. Correlations that make electrons heavier are left out."], "values": {"plasma_frequency_eV": 2.84, "rms_fermi_velocity_1e5_m_per_s": 4.58, "resistivity_times_mean_free_path_1e-16_ohm_m2": 31.6, "lowest_plasma_frequency_eV": 1.96, "highest_plasma_frequency_eV": 3.45, "resistivity_times_mean_free_path_along_best_axis_1e-16_ohm_m2": 23.9, "resistivity_times_mean_free_path_along_worst_axis_1e-16_ohm_m2": 51.9}, "structure": {"cell": {"a": 12.62, "b": 5.632, "c": 8.649, "beta": 131.55}, "sites": [["Ba", "4i", 0.2549, 0, 0.6989], ["Pt", "4i", 0.2468, 0, 0.1119], ["Pt", "8j", 0.0302, 0.2457, 0.7848], ["Ga", "2a", 0, 0, 0], ["Sn", "2d", 0, 0.5, 0.5]], "relaxed_in": "r²SCAN", "starting_structure": "a calculated one from the Alexandria database"}, "ground_state": {"method": "r²SCAN", "program": "dft", "energy_above_hull_meV_per_atom": 55, "magnetic_order": "none"}, "notes_on_the_results": {"notes": ["The plasma frequency is 3.45 eV along b, 2.90 at 10° from c and 1.96 at 10° from the normal to the bc plane, with a root mean square of 2.84. On their own k-mesh, these sums have 0.34 states per eV and atom at the Fermi level.", "The resistivity times λ is 23.9 × 10⁻¹⁶ Ω m² along b, 29.5 at 15° from c and 51.9 at 15° from the normal to the bc plane, with a harmonic mean of 31.6."]}, "run_times": {"this_property": ["r²SCAN single point with band energies, 8 runs (10 atoms, 200 k-points): from 15 s (bands at 95 k-points) to 40 s (bands at 982 k-points) on 16 vCPUs (AMD EPYC), summing to 4.1 min.", "BoltzTraP2, band interpolation and Boltzmann transport, 4 runs (10 atoms, 4 bands): from 3 s (95 irreducible k-points) to 20 s (1,963 irreducible k-points) on 4 vCPUs (AMD EPYC), summing to 32 s.", "Together these used 67 vCPU-minutes."]}}